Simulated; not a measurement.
{"formula": "ScIn(BO3)2", "space_group": "R-3", "property": "point defect", "of": {"defect": "O vacancy"}, "method": {"name": "HSE06 supercell at one k-point, with the atoms held where r²SCAN left them after a search in PBEsol, and corrected for its size", "program": "VASP 6.6.1, with our DFT code for the band gap and the permittivities, and pydefect 0.10.1 for the correction", "known_error": "Seven anion vacancies' levels were 0.5 eV from measured ones on average."}, "notes": ["Charges from +2 to −2 were calculated, in a supercell of 80 atoms whose images lie 9.6 Å apart. There, at one mean-value k-point, away from Γ, VASP relaxed nine defect structures with PBEsol, and then, with r²SCAN, the best at each charge that the defect held. A relaxation stops, often at its first step in the second functional, once it is predicted to gain under 4 meV more in the first or 8 meV in the second, and that gain is counted. One that runs out of steps may have up to 50 meV left. The size correction (after Kumagai and Oba) uses a static permittivity of 10.4 to 10.9 by axis.", "The remaining notes are on the crystal's structure and ground state.", "The gap in r²SCAN is typically 20 to 30% too narrow, by our tests."], "caution": "Some of these results are doubtful; see the notes after them.", "structure": {"cell": {"a": 4.804, "c": 15.387}, "sites": [["Sc", "3a", 0, 0, 0], ["In", "3b", 0, 0, 0.5], ["B", "6c", 0, 0, 0.2503], ["O", "18f", 0.0084, 0.2907, 0.7493]], "relaxed_in": "r²SCAN", "starting_structure": "a calculated one, made by putting other elements into a structure from the Materials Project or the Crystallography Open Database and relaxing it with the learned potential PET-OMat"}, "values": {"host_band_gap_eV": 5.97, "stable_charges": [2, 0, -1, -2], "transition_levels": [{"charges": "+2/0", "above_valence_band_eV": 3.05, "below_conduction_band_eV": 2.93}, {"charges": "0/-1", "above_valence_band_eV": 5.45, "below_conduction_band_eV": 0.53}, {"charges": "-1/-2", "above_valence_band_eV": 5.45, "below_conduction_band_eV": 0.53}]}, "ground_state": {"method": "r²SCAN", "program": "our DFT code", "energy_above_hull_meV_per_atom": 0, "magnetic_order": "none"}, "notes_on_the_results": {"notes": ["VASP then ran HSE06 on five of the defect's structures and on the perfect cell, with the atoms held. Those are the states that were stable in r²SCAN or might become so, and the hybrid hasn't tested any other charge. The valence-band top is the perfect cell's highest level, moved by r²SCAN's step from its k-point to the true top, and the gap of 6.0 eV is HSE06's by our DFT code.", "As the Fermi level rises through the gap, the defect's charge goes from +2 to 0, then −1, then −2. (+2/0) lies 3.05 eV above the valence-band top and 2.93 eV below the conduction-band bottom. It takes more than one electron at once (negative U), and there the charge +1 lies 0.28 eV higher. (0/−1) lies 5.45 eV above the valence-band top and 0.53 eV below the conduction-band bottom. (−1/−2) lies 5.45 eV above the valence-band top and 0.53 eV below the conduction-band bottom.", "Counting from the valence-band top, the study from r²SCAN's energies, in the same gap, has (+2/0) at 2.98 eV; (0/−1) at 5.29 eV; (−1/−2) at 5.43 eV.", "At a charge of +2, its nearest B (at first 1.38 Å away) moves about 0.55 Å outwards. At a charge of 0, its nearest B (at first 1.38 Å away) moves about 0.1 Å inwards. At a charge of −1, with one unpaired electron and 73% of the atoms' spin on one Sc, one In and one B, its nearest B (at first 1.38 Å away) moves about 0.15 Å inwards. At a charge of −2, its nearest B (at first 1.38 Å away) moves about 0.05 Å inwards.", "The charge −1 is stable by only 0.01 eV, which is within this method's error, so it may not be stable at all. In the study in r²SCAN, the last electron at a charge of −1 and −2 is bound hardly more deeply, if at all, than one that traps itself in the perfect crystal, which gains 0.59 eV with its self-interaction avoided. So it may belong or pass to the host, and those charges may not be stable. HSE06 often makes so wide a gap too narrow, by a few tenths of an eV or, in the widest, by over 2 eV, so levels may lie further from one edge or both than is given, and one just inside the true gap may be missed."]}, "run_times": {"this_property": ["Our DFT code, r²SCAN single point (10 atoms, 100 k-points): 7 s on 4 vCPUs (Intel Xeon Platinum 8488C).", "Our DFT code, HSE06 single point with band energies (10 atoms, 4×4×4 k-mesh, bands at 1 k-point): 16 s on 16 vCPUs (AMD EPYC).", "Our DFT code, r²SCAN single point with band energies (10 atoms, 196 k-points, bands at 4 k-points): 6 s on 4 vCPUs (Intel Xeon).", "Our DFT code, r²SCAN DFPT Γ-point phonons, permittivity and Born charges with their ground state (10 atoms, 100 k-points, further k-points of its own for the field's response): 15 s on 16 vCPUs (AMD EPYC).", "pydefect, finite-size charge corrections, 16 runs: 2 to 3 s each on 4 vCPUs (AMD EPYC), summing to 44 s.", "Its runs, timed or not, include those on the perfect crystal, and the semilocal search for the defect's structures."]}}